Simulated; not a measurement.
{"formula": "Ba3Co(CN)3", "space_group": "P6_3/m", "property": "electronic permittivity and Born charges", "method": {"name": "HSE06 perturbation theory, with the ions held, on the structure from r²SCAN", "program": "dft", "known_error": "In our tests of HSE06 on 19 crystals without moments, the electronic permittivity was typically 2% from the measured one, and at worst 35% too low."}, "notes": ["The indices and the reflectance, at normal incidence, hold well below the gap and above the vibrations, and the polarisability is by Clausius and Mossotti's relation. A single permittivity is a mean over directions, and the single index and the reflectance follow from the mean electronic permittivity. The principal indices are listed lowest first, and the birefringence is their spread.", "Tensors have x along a and y in the plane of a and b, and a Born tensor is that of the atom at its site's listed position, with a row for each direction of the field.", "The structure's stability wasn't tested in HSE06."], "caution": "Some of these results are doubtful; see the notes after them.", "structure": {"cell": {"a": 9.069, "c": 5.775}, "sites": [["Ba", "6h", 0.3775, 0.0691, 0.25], ["Co", "2c", "1/3", "2/3", 0.25], ["C", "6h", 0.156, 0.6941, 0.25], ["N", "6h", 0.0317, 0.7155, 0.25]], "relaxed_in": "r²SCAN", "starting_structure": "a calculated one from the Materials Project"}, "values": {"electronic_permittivity": 6.07, "refractive_index": 2.46, "principal_refractive_indices": [2.338, 2.524, 2.524], "birefringence": 0.186, "reflectance_below_the_gap": 0.178, "electronic_polarisability_Å3_per_formula_unit": 30.8, "electronic_permittivity_tensor": [[6.37, 0, 0], [0, 6.37, 0], [0, 0, 5.46]], "born_charges_e": [{"site": "Ba", "mean": 2.57, "tensor": [[1.69, -1.11, 0], [-1.6, 3.48, 0], [0, 0, 2.54]]}, {"site": "Co", "mean": -3.84, "tensor": [[-3.74, -0.02, 0], [0.02, -3.74, 0], [0, 0, -4.06]]}, {"site": "C", "mean": 1.75, "tensor": [[4.29, -0.6, 0], [0.01, 0.43, 0], [0, 0, 0.51]]}, {"site": "N", "mean": -3.03, "tensor": [[-5.84, -0.16, 0], [-0.3, -1.56, 0], [0, 0, -1.7]]}]}, "ground_state": {"method": "r²SCAN", "program": "dft", "energy_above_hull_meV_per_atom": 0, "magnetic_order": "none"}, "notes_on_the_results": {"notes": ["Where the gap without exact exchange is narrow or closed, as it is here, HSE06's electronic permittivity can be far off.", "The remaining notes are on the crystal's structure and ground state.", "At its size, the gap in r²SCAN is typically 20 to 40% too narrow, by our tests, and can be under half the real one."]}, "run_times": {"this_property": ["HSE06 single point (20 atoms, 36 k-points): 33 s on 16 vCPUs (Intel Xeon).", "HSE06 DFPT permittivity and Born charges with their ground state (20 atoms, 36 k-points, further k-points of its own for the field's response): 97 s on 32 vCPUs (AMD EPYC).", "Together these used 61 vCPU-minutes."]}}